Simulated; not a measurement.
{"film": "amorphous In–Ga oxide (In:Ga = 3:1)", "defect": "one added H", "series": "Added H atoms in amorphous In–Ga oxide (In:Ga = 3:1), from site to site", "method": "Plane-wave PAW DFT in our DFT code, at the one k-point (¼, ¼, ¼) and at the film's own fixed lattice. r²SCAN found the structures, with the middle of a smooth cutoff at 330 eV in the searches and then at 540 eV. HSE06, DD-PBE0 and HISS are single points at those structures, at 510 eV. DD-PBE0 has 1/ε∞ = 0.255 of exact exchange, by the film's calculated ε∞, and HISS is a double range-separated hybrid. An even number of electrons was relaxed without spin, and then tested for a lower magnetic state in r²SCAN, but in the hybrids only at saddles with a narrow gap. \"HSE06, relaxed\" is no single point, but has each structure converged again in HSE06. At each charge DFT relaxed starting structures about the site, and for a full shell that stayed there a learned potential proposed more. The lowest form at the site was taken, which needn't be the lowest in the cell. Where hops were searched, it then settled, step by step, into any lower minimum that it reaches with its electrons kept, either over less than 0.2 eV or, if that minimum is no hop away, by a way no higher than its lowest hop. Values are for the settled form unless they say otherwise. H was searched throughout one sphere, of radius 3.5 Å about an O, so its forms lie at different places. At +1 it's a hydroxyl. At −1 it was searched as H⁻ on metal, and separately as a hydroxyl beside two electrons that metals trap within 4.2 Å of the H, and a level takes the lower of those in each method unless it says otherwise. That second search mostly began by drawing two metals together as the O between them made way. It had no learned potential, hops or settling, so how fast its form arises is unknown, and charge 0 wasn't started from it. A formation energy has the Fermi level at the conduction edge, counts O from ½O₂ and H from ½H₂ at rest, and has Kumagai and Oba's correction for a charge's images. A level (q/q′) is the Fermi level at which those charges tie. Levels are counted from the same method's conduction edge in the perfect cell, with its atoms at rest, so a negative one is in the gap and a positive one in the band. That edge is at Γ, from a 2×2×2 mesh. Electrons that spread over more than a quarter of the atoms are the band's, and give no value. Atoms' shares and charges, lengths and harmonic wavenumbers are r²SCAN's. A free energy adds the ideal gas and three modes for each atom that comes or goes, and no other change in the film's vibrations or edges. To see whether the glass itself had relaxed, each full shell's form was undone, with any missing O put back in the best of up to 25 holes. A form one hop away wasn't, and may include such a gain. It's the end of one of the lowest few hops, and others may end lower. In, Ga and Zn count as bonded to O within 2.65, 2.35 and 2.5 Å, and to H within 2.45, 2.2 and 2.25. A bond to O is broken or made if it passes that by 0.15 Å on both sides. Coordinates are in Å from the O, the vacant site, the H or the middle of two H.", "film's_making": "The film is modelled by 8 cubic, periodic and stoichiometric cells of 180 atoms, with no surface and no hydrogen of their own. A learned potential cooled each from a melt, at 10 K/ps from 1,900 to 700 K, at no pressure. r²SCAN relaxed the cells to zero pressure, though a cube keeps a shear stress of about 1 GPa, and aged them: it put a vacancy (neutral, and +2) or a proton at each O, or a hydride beside each metal atom, relaxed, undid that and relaxed again, and kept any form that was over 0.04 eV lower with no O–O or metal–metal bond. A wider search can still find lower ones. A sputtered or ALD film isn't made so, and its structure may differ.", "known_errors": "At 34 sites r²SCAN's search was repeated with twice the effort and another seed. Of their 60 forms, 49 kept their energy within 0.05 eV. Seven came out lower, by up to 0.4 eV (about 30% of r²SCAN's gap), and four higher, by up to 0.75. Forms in five compositions were relaxed again in cells eight times as large, in r²SCAN at the lower cutoff and with no new search. Some bare vacancies then gave their electrons to the band, and fell by 0.4 to 1.5 eV (30% of r²SCAN's gap or more), so the small cell can hold forms that a film wouldn't. They were all three neutral ones whose filled level lay within 0.3 eV of the conduction edge, three of 13 from there to 0.7, and seven of nine at +1 within 0.6, but none of 13 deeper forms. With electrons kept at the defect, 39 levels moved by 0.05 eV (root mean square; 4% of that gap), and 81 formation energies by 0.06, but 20 others, in which more than five atoms move over 0.5 Å, by 0.18 (15%). At the same structures, 16 r²SCAN levels differed in VASP by 0.04 eV, and 40 formation energies by 0.07 (root mean squares; 3 and 5% of the gap). From each method's conduction edge, 29 levels lay on average 0.57 eV higher in r²SCAN than in the RPA with G₀W₀'s edge, and 0.40 higher in HSE06 (19 and 14% of G₀W₀'s gap). DD-PBE0's and HISS's differed from the RPA's by 2 and 5% of it (root mean squares), though their gaps are 17% wider. Those tests were made before the hydroxyl was searched at −1. With about twice the starts its energy stayed within 0.05 eV at 17 of 24 sites, fell at six, by up to 0.3 eV (about 25% of r²SCAN's gap), and rose at one, by 0.4. A site then also starts from the whole cell's other minima, which lowered about one in eight, by a median of 0.3 eV and up to 1.2. Others may be missed by as much. In cells eight times as large, 20 forms with two electrons trapped beside one H were relaxed again too. Five of the nine whose filled level lay over r²SCAN's conduction edge or within 0.3 eV of it gave them to the band, but none of 11 deeper ones. With their electrons kept, their levels moved by 0.05 eV (root mean square; 3% of r²SCAN's gap). With the hydroxyl, 13 r²SCAN levels differed in VASP by 0.02 eV (2% of the gap), and 11 lay on average 0.57 eV over the RPA's, HSE06's 0.36 over, DD-PBE0's 0.04 under and HISS's 0.06 over (19, 12, 1 and 2% of G₀W₀'s gap). The correction for images puts its whole charge at the H, which by a model of two point charges lowers its level by about 0.02 eV.", "lab_check": "We found no measured thermodynamic level or formation energy of this defect in an amorphous film, so those and their trends with composition are unchecked. r²SCAN and HSE06 make H a shallow donor in crystalline ZnO, In₂O₃ and β-Ga₂O₃, as H or muonium is observed to be, while DD-PBE0 and HISS put its (+1/−1) level 0.3 eV under β-Ga₂O₃'s conduction edge. In dense amorphous InGaZnO₄ each method makes the lowest H⁺ stabler than the lowest H⁻ up to the conduction edge, in all eight cells, and in HSE06 no neutral atom was stable at any of 58 sites, as measured carriers and muons imply. A hydroxyl beside two trapped electrons, which was searched after that check, is stabler than the cell's lowest H⁺ at the edge in one of them in DD-PBE0 and HISS, and in none in r²SCAN or HSE06. With no bar set, H⁻'s filled level there (at the 50 or so sites where it stood out from the valence band) was on average 27% shallower in HSE06 than a measured state that grows with H but may be OH's, and 3 to 6% deeper in HISS and DD-PBE0. Five of hydrogen's harmonic wavenumbers in crystalline ZnO and In₂O₃ were 5.3% from measured ones in r²SCAN (root mean square, with the stretches' anharmonicity taken out), which just misses our bar of 5%. HSE06's gap of amorphous InGaZnO₄ is 21% under measured ones, and DD-PBE0's and HISS's are 8 to 9% over.", "cell": {"atoms": "In54 Ga18 O108", "side_Å": 13.26, "film's_density_g/cm³": 6.51}, "site": "cell 4, site 122, an O that was chosen at random, apart from its cell's others", "cell's_gap_eV": {"r²SCAN": 1.29, "HSE06": 2.25, "DD-PBE0": 2.99, "HISS": 3.19, "HSE06, relaxed": 2.3}, "calculated_static_permittivity_in_the_correction": 15.0, "charges": [{"charge": "+1", "starting_structures": "59, of which 20 went to another place or bonding", "hydrogen_is": "a hydroxyl", "hydrogen": [{"nearest_O_Å": 1.003, "next_O_Å": 1.68, "between_those_O_Å": 2.67, "nearest_O's_metals": "In at 2.13 Å (6 O), In at 2.27 Å (6 O), In at 2.30 Å (6 O)", "Bader_charge_e": 0.63}], "from_the_chosen_site_Å": 3.55, "film's_change": {"furthest_move": "In by 1.44 Å", "move_over_0.5_Å": "1 In", "bonds_broken": "2 In–O", "bonds_made": "3 In–O"}, "atoms_within_3.5_Å_xyz": "H 0.00 0.00 0.00; O -0.33 -0.94 -0.10; O 0.29 1.64 0.17; In -1.55 -0.66 -1.83; In -1.09 -1.42 2.02; In 1.29 -2.06 -1.23; O 2.33 -0.32 -1.50; O -1.96 0.48 1.96; O 0.68 -0.18 2.73; O -0.37 0.84 -2.72; In 1.68 1.51 1.82; In -1.49 2.40 1.13; Ga 0.87 2.95 -1.00; O -3.27 0.06 -0.92", "H's_wavenumbers_cm⁻¹": [2996, 1179, 1036], "formation_energy_eV": {"r²SCAN": -1.19, "HSE06": -1.07, "DD-PBE0": -0.75, "HISS": -0.65, "HSE06, relaxed": -1.01}, "of_which_the_images'_correction_in_r²SCAN_eV": 0.1, "to_add_for_a_free_energy_eV": {"for its H, against 0.05 bar of H₂": {"250 °C": 0.57}}}, {"charge": "0", "searched_without": "any start from the hydroxyl beside trapped electrons, which with one electron may be a form too, and the lowest", "starting_structures": "2, of which 2 gave electrons to the conduction band", "no_form": "r²SCAN found none here, and the hybrids weren't tried."}, {"charge": "−1", "searched_as": "H⁻ on metal", "starting_structures": "45, of which 23 gave electrons to the conduction band", "hydrogen_is": "H on metal", "hydrogen": [{"nearest_O_Å": 2.401, "its_metals": "In at 1.83 Å (4 O), In at 1.97 Å (4 O)", "Bader_charge_e": -0.45}], "from_the_chosen_site_Å": 1.91, "film's_change": {"furthest_move": "In by 1.04 Å", "move_over_0.5_Å": "1 In and 3 O", "bonds_broken": "3 In–O", "bonds_made": "3 In–O"}, "atoms_within_3.5_Å_xyz": "H 0.00 0.00 0.00; In 0.70 0.37 -1.65; In 0.67 -1.74 0.64; Ga -0.04 2.32 0.56; O -0.63 1.28 1.93; O -1.14 -1.47 1.62; O 2.04 -1.11 -0.85; O -0.63 2.16 -1.20; O -0.36 -2.58 -1.13; O 1.80 2.22 0.22; In -2.47 0.17 1.46; O -2.90 0.03 -0.59; O -0.95 -0.08 -2.89; O 2.40 0.17 2.45", "H's_wavenumbers_cm⁻¹": [1509, 1197, 560], "highest_filled_Kohn–Sham_level_with_over_8%_on_H,_where_near_or_over_the_valence_edge_eV": {"r²SCAN": -1.03, "HSE06": -1.87, "DD-PBE0": -2.59, "HISS": -2.71, "HSE06, relaxed": -1.88}, "formation_energy_eV": {"r²SCAN": 1.87, "HSE06": 1.72, "DD-PBE0": 1.4, "HISS": 1.36, "HSE06, relaxed": 1.68}, "of_which_the_images'_correction_in_r²SCAN_eV": 0.09, "a_lower_form_one_hop_away": {"hop": "H moves among the metals", "barrier_in_r²SCAN_eV": 0.39, "formation_energy_eV": {"r²SCAN": 1.38, "HSE06": 1.19, "DD-PBE0": 0.86, "HISS": 0.73, "HSE06, relaxed": 1.15}}, "to_add_for_a_free_energy_eV": {"for its H, against 0.05 bar of H₂": {"100 °C": 0.32}}}, {"charge": "−1", "searched_as": "a hydroxyl beside two trapped electrons", "starting_structures": "101, of which 66 gave electrons to the conduction band, 1 trapped their charge elsewhere in the film and 7 went to another place or bonding", "hydrogen_is": "a hydroxyl", "hydrogen": [{"nearest_O_Å": 1.003, "next_O_Å": 1.65, "between_those_O_Å": 2.64, "nearest_O's_metals": "In at 2.25 Å (6 O), Ga at 2.28 Å (5 O), In at 2.29 Å (4 O)", "Bader_charge_e": 0.61}], "trapped_electrons": {"of_the_highest_filled_level": "In with 3 O has 23% (and gains 0.66 e), In with 4 O has 12% (and gains 0.35 e)", "closest_of_those_metals": "In–In at 2.84 Å, against 3.59 in the perfect film"}, "from_the_chosen_site_Å": 2.92, "film's_change": {"furthest_move": "O by 1.29 Å", "move_over_0.5_Å": "3 O and 1 In", "bonds_broken": "4 In–O", "bonds_made": "1 In–O"}, "atoms_within_3.5_Å_xyz": "H 0.00 0.00 0.00; O 0.80 -0.32 -0.51; O -1.49 0.37 0.60; In 0.98 -2.40 0.34; O -0.62 -1.88 1.73; In -2.09 0.90 -1.34; In 2.22 1.48 -0.59; Ga -2.30 -1.44 0.62; Ga 0.39 -1.05 -2.64; O -0.64 0.48 -2.80; O 0.01 -2.59 -1.64; In 2.69 -0.16 1.69; O -2.69 -1.22 -1.30; O 1.12 0.07 3.09; O 1.31 3.08 0.43; Ga -0.44 -0.89 3.33", "H's_wavenumbers_cm⁻¹": [2959, 1173, 1001], "trapped_electrons'_Kohn–Sham_level_eV": {"r²SCAN": -0.05, "HSE06": -0.53, "DD-PBE0": -1.2, "HISS": -0.98, "HSE06, relaxed": -0.78}, "formation_energy_eV": {"r²SCAN": 1.14, "HSE06": 0.94, "DD-PBE0": 0.63, "HISS": 0.75, "HSE06, relaxed": 0.84}, "of_which_the_images'_correction_in_r²SCAN_eV": 0.04, "relaxed_at_+1,_in_r²SCAN_at_the_lower_cutoff": {"over_the_form_given_at_+1_eV": 0.35, "film's_furthest_atom_from_its_first_place_Å": 1.17}}], "level_(+1/−1)_from_the_conduction_edge_eV": {"r²SCAN": 1.16, "HSE06": 1.0, "DD-PBE0": 0.69, "HISS": 0.7, "HSE06, relaxed": 0.92}, "that_level_with_each_form_at_−1_eV": {"searched as H⁻ on metal": {"r²SCAN": 1.53, "HSE06": 1.39, "DD-PBE0": 1.07, "HISS": 1.0, "HSE06, relaxed": 1.34}, "searched as a hydroxyl beside two trapped electrons": {"r²SCAN": 1.16, "HSE06": 1.0, "DD-PBE0": 0.69, "HISS": 0.7, "HSE06, relaxed": 0.92}}, "that_level_with_the_lower_forms_one_hop_away_eV": {"r²SCAN": 1.16, "HSE06": 1.0, "DD-PBE0": 0.69, "HISS": 0.69, "HSE06, relaxed": 0.92}, "stable_charge_at_the_conduction_edge,_before_any_hop": {"r²SCAN": "+1", "HSE06": "+1", "DD-PBE0": "+1", "HISS": "+1", "HSE06, relaxed": "+1"}, "those_methods_agree_on_it": true, "repeats": [{"method": "Exact exchange with RPA correlation in our DFT code, on r²SCAN's orbitals, with a screening cutoff of 200 eV and at the same k-point and structures. The program warns of so coarse a mesh, but in one InGaZnO₄ cell a 2×2×2 one moved a level and two barriers by under 0.01 eV (about 1% of a barrier). The gap and the edge are G₀W₀'s, on r²SCAN, with a 2×2×2 mesh and a screening cutoff of 100 eV, and the images' correction is r²SCAN's.", "cell's_gap_eV": 2.56, "level_(+1/−1)_with_the_first_form_at_−1,_from_the_conduction_edge_eV": 0.98}], "notes": ["At charge +1, it settled outside the places or the bonding that were searched, and the values are for where it went.", "At charge +1, the film doesn't go back once the defect is undone, but in r²SCAN stays 0.26 eV over where it began.", "In the first form at −1, the film doesn't go back once the defect is undone, but in r²SCAN stays 0.26 eV over where it began.", "In the second form at −1, in r²SCAN, the highest filled level lies over the conduction edge or within 0.3 eV of it, so in a larger cell the band may take its electrons."], "note_on_the_runs": "A run of rough relaxations has up to four, with the time of all and the steps of the longest.", "run_times": ["rough r²SCAN relaxations of a search, in our DFT code, 32 runs (180 to 181 atoms): 58 to 802 s each on 8 vCPUs (AMD EPYC, Intel Xeon).", "relaxations with a learned potential, and not DFT, 2 runs (181 atoms): 9 s each on one shared H100.", "r²SCAN relaxation and single point, in our DFT code, 5 runs (180 to 181 atoms): 163 to 1,017 s each on 8 vCPUs (AMD EPYC, Intel Xeon).", "single points in HSE06, DD-PBE0, HISS, with the search for lower states, in our DFT code, 3 runs (180 to 181 atoms): 39 to 41 s each on one H200.", "HSE06 relaxation and single point, in our DFT code, 3 runs (180 to 181 atoms): 21 to 24 s each on one H200.", "r²SCAN force constants by finite differences, in our DFT code, 3 runs (181 atoms): 233 to 600 s each on 8 vCPUs (AMD EPYC, Intel Xeon).", "the molecule H₂ in each method, in our DFT code (2 atoms): 44 s on one H200.", "rough r²SCAN relaxations of a search, in our DFT code, 28 runs (180 to 181 atoms): 160 to 2,639 s each on 4 vCPUs (AMD EPYC, Intel Xeon).", "single points in HSE06, DD-PBE0, HISS, with the search for lower states, in our DFT code (181 atoms): 54 s on one H100.", "HSE06 relaxation and single point, in our DFT code (181 atoms): 29 s on one H100.", "single point with r²SCAN, then GW, in our DFT code (180 atoms): 39 s on one H200.", "single point with r²SCAN, then the RPA, in our DFT code, 2 runs (181 atoms): 101 to 104 s each on one H200.", "rough r²SCAN relaxations of a search, in our DFT code (180 atoms): 8 s on one H200.", "r²SCAN relaxation and single point, in our DFT code (180 atoms): 12 s on one H200.", "single points in r²SCAN, HSE06, DD-PBE0, HISS, with the search for lower states, in our DFT code (180 atoms): 150 s on one H200.", "single points in HSE06, with the search for lower states, in our DFT code (180 atoms): 41 s on one H200."]}